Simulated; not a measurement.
{"formula": "SrPtV2O8", "space_group": "P-3m1", "property": "Bader charges", "method": {"name": "r²SCAN, with Bader's analysis of the density", "program": "our DFT code", "known_error": "In our tests on over 100 crystals, our DFT code's and VASP's mean charges of an element differed by 0.01 e in the median, and by about 0.3 e at most, in perchlorates, where our DFT code's match a calculation with all the electrons."}, "notes": ["Sites are numbered by element in the order of the structure's list, and are given only where an element's atoms differ by 0.05 e or more.", "A Bader charge is not an oxidation state: in a salt it's usually smaller, and in an alloy it also counts how the atoms share the space.", "Our own script averages the atoms' charges, and gives any maximum of the density on a bond between two like atoms of a non-metal or metalloid to those atoms.", "The values leave out spin–orbit coupling.", "The remaining notes are on the crystal's structure and ground state.", "In our tests on thirteen oxides of pentavalent V, the gap in r²SCAN was from 13% narrower than the measured one to 30% wider, and more often wider."], "values": {"mean_charges_e": {"Sr": 1.71, "Pt": 1.87, "V": 2.26, "O": -1.01}, "charges_of_unlike_sites_e": {"O1": -0.96, "O2": -1.03}, "mean_basin_volumes_Å3": {"Sr": 17.5, "Pt": 12.4, "V": 7.8, "O": 16.0}}, "structure": {"cell": {"a": 5.497, "c": 6.803}, "sites": [["Sr", "1a", 0, 0, 0], ["Pt", "1b", 0, 0, 0.5], ["V", "2d", "1/3", "2/3", 0.2453], ["O", "2d", "1/3", "2/3", 0.005], ["O", "6i", 0.1587, 0.8413, 0.3152]], "relaxed_in": "r²SCAN", "starting_structure": "a calculated one from the Alexandria database"}, "ground_state": {"method": "r²SCAN", "program": "our DFT code", "energy_above_hull_meV_per_atom": 51, "magnetic_order": "none"}, "notes_on_the_results": {"notes": ["The basins leave out 2% of the cell, where the density is under 0.001 electrons per bohr³."]}, "run_times": {"this_property": ["Our DFT code, r²SCAN single point with Bader charges (12 atoms, 288 k-points): 13 s on 4 vCPUs (AMD EPYC)."]}}